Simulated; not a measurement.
{"formula": "GeSb2Te4", "space_group": "R3m", "property": "Seebeck coefficient against doping and temperature", "of": {"carriers": "holes"}, "method": {"name": "Boltzmann equation at a constant relaxation time, on r²SCAN's bands with spin–orbit coupling and without rVV10", "program": "The DFT code and BoltzTraP2 26.3.1", "known_error": "In our tests on six undoped semimetals at 300 K, it had the wrong sign in four, and missed the measured coefficients by 9 to 177 μV/K. In later tests with the DFT code on ScAs and WSi₂, whose bands overlap by over 1 eV, it had the right signs, and missed their small coefficients by up to 7 μV/K. Our only test on a doped crystal whose bands overlap by over 0.1 eV in r²SCAN was Cu₃SbSe₄, which is really a semiconductor, and there it missed measured coefficients by up to 340 μV/K."}, "notes": ["BoltzTraP2 interpolated the bands from 488 k-points that symmetry leaves distinct, and misses further points near the edges by about 9 meV.", "Each mass is that of one parabolic band with as many holes and the same conductivity or Seebeck coefficient. Those are of the holes alone, and count the undoped crystal's own among them.", "The values without an axis are for grains of all orientations side by side.", "While one sign of carrier conducts, the coefficient depends on how the relaxation time changes with energy, and not on its length. The second set of values has scattering in proportion to the density of states, which in doped crystals missed measurements by more, nearly always falling short, and sometimes had the wrong sign. Among undoped semimetals it had the measured sign in CoSi, NbP, NbAs, TaAs and ScAs, but on r²SCAN's bands not in Fe₂VAl.", "Doping only moves the Fermi level in the static crystal's bands, which is crude at 10²¹ per cm³. Phonon drag and polarons are left out, and whether the crystal can be so doped or so heated isn't calculated.", "The remaining notes are on the crystal's structure and ground state.", "Without spin–orbit coupling, a narrow gap in r²SCAN+rVV10 of a compound of Sb, Te, Hg or Tl can be too wide as well as too narrow.", "With spin–orbit coupling a gap in r²SCAN+rVV10 is usually too narrow, so it needn't be nearer the real one than the gap without."], "caution": "Some of these results are doubtful; see the notes after them.", "values": {"net_doping_per_cm3": [1e+18, 1e+19, 1e+20, 1e+21], "seebeck_coefficient_microvolt_per_K": {"300 K": [14, 23, 63, 19], "600 K": [26, 37, 87, 39], "900 K": [23, 31, 81, 69]}, "seebeck_coefficient_with_scattering_by_density_of_states_microvolt_per_K": {"300 K": [-16, -16, -10, -22], "600 K": [-13, -15, -12, -22], "900 K": [-2, -3, -7, -14]}, "seebeck_coefficient_by_axis_microvolt_per_K": {"a": {"300 K": [4, 16, 66, 17], "600 K": [14, 25, 86, 35], "900 K": [11, 19, 74, 62]}, "c": {"300 K": [54, 52, 52, 24], "600 K": [89, 91, 93, 55], "900 K": [85, 90, 113, 93]}}, "conductivity_over_relaxation_time_1e18_per_ohm_m_s": {"300 K": [4.7, 4.8, 8.9, 35], "600 K": [6.0, 6.1, 9.1, 34], "900 K": [8.1, 8.2, 10, 33]}, "conductivity_over_relaxation_time_by_axis_1e18_per_ohm_m_s": {"a": {"300 K": [5.7, 5.8, 11, 41], "600 K": [7.5, 7.6, 11, 40], "900 K": [10, 10, 12, 39]}, "c": {"300 K": [2.7, 3.0, 5.6, 23], "600 K": [3.0, 3.2, 5.6, 23], "900 K": [4.0, 4.1, 5.7, 23]}}, "undoped_seebeck_coefficient_microvolt_per_K": {"300 K": 12, "600 K": 25, "900 K": 22}, "undoped_seebeck_coefficient_with_scattering_by_density_of_states_microvolt_per_K": {"300 K": -16, "600 K": -13, "900 K": -2}, "undoped_seebeck_coefficient_by_axis_microvolt_per_K": {"a": {"300 K": 3, "600 K": 13, "900 K": 10}, "c": {"300 K": 54, "600 K": 88, "900 K": 84}}, "undoped_conductivity_over_relaxation_time_1e18_per_ohm_m_s": {"300 K": 4.7, "600 K": 6.0, "900 K": 8.1}, "undoped_conductivity_over_relaxation_time_by_axis_1e18_per_ohm_m_s": {"a": {"300 K": 5.7, "600 K": 7.5, "900 K": 10}, "c": {"300 K": 2.7, "600 K": 3.0, "900 K": 4.0}}, "undoped_carriers_of_each_sign_per_cm3": {"300 K": 1.5e+19, "600 K": 2.9e+19, "900 K": 6e+19}, "fermi_level_below_the_valence_band_top_eV": {"300 K": [0.08, 0.09, 0.19, 0.49], "600 K": [0.07, 0.08, 0.16, 0.47], "900 K": [0.06, 0.07, 0.14, 0.45]}, "conductivity_mass_in_electron_masses": {"300 K": [0.18, 0.19, 0.32, 0.81], "600 K": [0.27, 0.28, 0.37, 0.83], "900 K": [0.38, 0.39, 0.44, 0.84]}, "seebeck_mass_in_electron_masses": {"300 K": [0.27, 0.28, 0.51, 0.62], "600 K": [0.39, 0.4, 0.51, 0.66], "900 K": [0.5, 0.5, 0.55, 0.8]}, "highest_power_factor_over_relaxation_time_1e10_W_per_m_K2_s": {"300 K": 4.8, "600 K": 9.5, "900 K": 16}, "doping_at_that_power_factor_per_cm3": {"300 K": 2e+20, "600 K": 2e+20, "900 K": 1e+21}, "seebeck_coefficient_at_that_power_factor_microvolt_per_K": {"300 K": 60, "600 K": 82, "900 K": 69}, "overlap_of_these_bands_eV": 0.14}, "structure": {"cell": {"a": 4.223, "c": 42.779}, "sites": [["Ge", "3a", 0, 0, 0], ["Sb", "3a", 0, 0, 0.2422], ["Sb", "3a", 0, 0, 0.4816], ["Te", "3a", 0, 0, 0.1081], ["Te", "3a", 0, 0, 0.3663], ["Te", "3a", 0, 0, 0.6164], ["Te", "3a", 0, 0, 0.8624]], "relaxed_in": "r²SCAN+rVV10", "starting_structure": "a calculated one from the Materials Project"}, "ground_state": {"method": "r²SCAN+rVV10", "program": "dft", "energy_above_hull_meV_per_atom": 17, "magnetic_order": "none"}, "notes_on_the_results": {"notes": ["The undoped crystal's own electrons and holes change the coefficient by 10 μV/K or more up to 10¹⁹ per cm³ at 300 K, up to 10²⁰ at 600 K and up to 10²⁰ at 900 K, and the second set's often at heavier doping and lower temperature too. Those values hang on the overlap, and on giving electrons and holes the same relaxation time. r²SCAN can close a real gap. HSE06 gives these bands no gap.", "The bands have an overlap of 0.14 eV, against a gap of 0.27 eV without spin–orbit coupling. A narrow gap or an overlap can change much with the method, and these results with it.", "Within 0.3 eV of their top, the valence bands have maxima at a point near k = (0.08, 0, 0.27) (6 valleys, with one spin), at a point near k = (0.07, 0, 0.26) (6 valleys, with one spin, 0.21 eV lower) and at a point near k = (0.08, 0.07, 1.48) (6 valleys, with one spin, 0.22 eV lower). Here k is in the reciprocal axes of the conventional cell. Valleys with a barrier of under 15 meV between them count as one. Where the coupling parts the spins, a valley that is named for a point may lie beside it.", "The undoped values hang on the overlap, and the coefficient above all on the assumption that electrons and holes have the same relaxation time. At 300, 600 and 900 K the two sets disagree even in its sign, so the bands alone don't settle it.", "The highest power factor is sought among the dopings of 10¹⁷ to 10²¹ per cm³ that give the coefficient the carriers' own sign, and leave the Fermi level within 0.5 eV of the overlap. At 900 K it is still rising at one of those limits. At 300, 600 and 900 K its coefficient is under 100 μV/K in size, so the carriers' own conduction of heat would leave a poor thermoelectric.", "The remaining notes are on the crystal's structure and ground state.", "The crystal's relaxation moved far from the starting structure.", "Another structure of this formula, one from Alexandria in space group R-3m, lies 9 meV per atom below the crystal."]}, "run_times": {"this_property": ["r²SCAN single point, 2 runs (7 atoms): 5 s (49 k-points) and 11 s (196 k-points) on 4 vCPUs (AMD EPYC).", "r²SCAN single point with band energies, 6 runs (7 atoms, 121 k-points): from 10 s (bands at 15 k-points) to 18 s (bands at 88 k-points) on 4 vCPUs (AMD EPYC), summing to 75 s.", "r²SCAN+SOC single point with band energies, 4 runs (7 atoms, 100 k-points): from 16 s (bands at 24 k-points) to 72 s (bands at 251 k-points) on 16 vCPUs (AMD EPYC), summing to 2.8 min.", "BoltzTraP2, band interpolation and Boltzmann transport (7 atoms, 14 bands, 488 irreducible k-points): 15 s on 4 vCPUs (Intel Xeon).", "BoltzTraP2, band interpolation and search for valleys (7 atoms, 14 bands, 488 irreducible k-points): 11 s on 4 vCPUs (Intel Xeon).", "Together these used 53 vCPU-minutes."]}}